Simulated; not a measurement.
{"formula": "MgScVO4", "space_group": "C2/m", "property": "orbital make-up of the electronic states", "method": {"name": "r²SCAN+U (U = 1 eV on V), with Löwdin's projections of the states", "program": "our DFT code", "known_error": "In our tests on eleven compounds of Cr to Ni, VASP's U, which acts on other orbitals than our DFT code's, gave the d states 1 to 9 points more of the valence edge, in one made the lowest empty state another band's, and moved the d states' centre up by up to 0.4 eV and the anion's p down by up to 0.6 in the five where those were compared, while another choice of orbitals often changes a share by 10 to 60% of itself."}, "notes": ["Our DFT code projects the states on free atoms' orbitals, made orthogonal by Löwdin's method, and our own script averages over energy, so counts and shares are approximate.", "A shell's centre is the mean energy of the middle 80% of its filled states, over all its element's atoms, and its marks are the means around their 10% and 90% points. Its count includes its share of the bonds, so a formally empty shell has one too.", "What a shell has below the lowest energy that is counted, as in the 2s bands of N, O and F, is left out, so its count can be short.", "Energies are from the valence-band top, and states are counted down to −12 eV. A shell may have gaps between its marks, so its centre is a mean and needn't be a level. Weight in a distant band can pull a mark far out, and the centre too.", "The U lowers the filled states of the shell that it acts on and raises the empty ones, so these figures depend on its size.", "The shares of the highest filled and the lowest empty state are means over any states that are degenerate with them. Those within 0.3 eV can differ, since a flatter band nearby can outweigh that state.", "The rest of the states lies in shells that aren't named, such as most elements' outer s, or in no orbital, as between the atoms. Most metals' empty p shells aren't projected on, so their neighbours' counts and shares take in part of that weight.", "The d shell of Sc is wide enough to take in part of the neighbours' states, so its weight in the filled states can be too high.", "The remaining notes are on the crystal's structure and ground state.", "In our tests on oxides, the gap in r²SCAN with a U missed measured ones by 0.5 eV on average, and was about as often too wide as too narrow.", "r²SCAN+U can choose the wrong magnetic order, or give one to a crystal that really has none.", "With a U, an order of the d orbitals can distort a crystal far more than it really does."], "caution": "The crystal's structure or ground state is in some doubt; see the notes after the results.", "values": {"filled_shells": {"Sc 3d": {"electrons_per_atom": 1.2, "centre_eV": -4.36, "lower_mark_eV": -5.8, "upper_mark_eV": -3.1}, "V 3d": {"electrons_per_atom": 3.1, "centre_eV": -2.25, "lower_mark_eV": -5.3, "upper_mark_eV": -0.1}, "O 2p": {"electrons_per_atom": 5.1, "centre_eV": -3.95, "lower_mark_eV": -5.4, "upper_mark_eV": -2.6}}, "shares_within_0.3_eV_of_the_valence_band_top_percent": {"V 3d": 76, "O 2p": 20, "Sc 3d": 2, "the rest": 2}, "shares_within_0.3_eV_of_the_conduction_band_bottom_percent": {"V 3d": 84, "O 2p": 11, "Sc 3d": 4, "the rest": 2}, "shares_of_the_highest_filled_state_percent": {"V 3d": 67, "O 2p": 29, "Sc 3d": 2, "the rest": 3}, "shares_of_the_lowest_empty_state_percent": {"V 3d": 81, "O 2p": 12, "Sc 3d": 4, "the rest": 2}}, "structure": {"cell": {"a": 10.541, "b": 5.994, "c": 6.14, "beta": 125.31}, "sites": [["Mg", "4i", 0.3772, 0, 0.6262], ["Sc", "2a", 0, 0, 0], ["Sc", "2c", 0, 0, 0.5], ["V", "4e", 0.25, 0.25, 0], ["O", "4i", 0.2448, 0, 0.2243], ["O", "4i", 0.2454, 0, 0.7703], ["O", "8j", 0.0131, 0.2353, 0.7622]], "relaxed_in": "r²SCAN+U (U = 1 eV on V)", "starting_structure": "a calculated one from the Alexandria database"}, "ground_state": {"method": "r²SCAN+U", "program": "our DFT code", "energy_above_hull_meV_per_atom": 34, "magnetic_order": "antiferromagnetic"}, "notes_on_the_results": {"notes": ["The remaining notes are on the crystal's structure and ground state.", "The crystal's structure is within 0.1 Å of space group Imma.", "The crystal's relaxation began in space group Imma with 14 atoms in the primitive cell, and didn't keep that symmetry.", "The electrons with a U may settle in several states, and this is the lowest that a search found in this cell."]}, "run_times": {"this_property": ["Our DFT code, r²SCAN+U single point with density of states (28 atoms, 60 k-points, 630-point k-mesh for the density of states, spin-polarised): 2.1 min on 16 vCPUs (AMD EPYC)."]}}